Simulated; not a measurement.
{"material": "amorphous TiO₂ on InAs", "family": "amorphous insulators on silicon, germanium and other cubic channels", "design": {"channel": "InAs", "host": "Ti", "guest": null, "share": 0.1, "nitrogen": 0}, "what": "one periodic stack of amorphous TiO₂ and InAs(001), with two interfaces", "formula": "In48Ti52As40O116", "method": "A stack is periodic, with two abrupt interfaces on InAs(001), and has no native oxide, interlayer, hydrogen or fixed charge. Both of the channel's faces end in In. The insulator has just enough extra anions to take the electrons of the faces' cut bonds. The insulator was melted and quenched between the faces by the learned potential PET-MAD, with every mass set to 25 u, under restraints that keep the channel whole, its back bonds free of anions, the anions apart and the film unpolarised. Then r²SCAN relaxed it for up to about eight steps at one k-point, with the channel's inner planes held, and lined up the two sides by the potentials at their atoms. The insulator's edges are medians over 6 cells of the glass alone, which PET-MAD quenched and r²SCAN relaxed. They are from PBE0 with 1/ε∞ of exact exchange, in one snapshot of PET-MAD's zero-point and 300 K vibrations. The channel's edges are HSE06's at r²SCAN's lattice, with the valence edge raised as spin–orbit coupling raises r²SCAN's. The code is our DFT code, but for the channel's lattice and spin–orbit shift and the glass's ε∞, which are VASP's.", "check_against_measurements": {"summary": "This method failed its check, against internal photoemission from one group on 12 channels and photoemission from seven groups on silicon. Between channels, a change in the insulator's conduction edge over the channel's valence edge was 0.68 eV off (root mean square), where 0.5 was allowed and predicting no change gives 0.70. A change of insulator was 0.69 eV off for electrons, against 0.64, and 0.87 for holes, against 0.92. Without silica, both were about twice as far off as predicting no change. Against internal photoemission, the conduction edges of insulators other than silica lay 0.5 eV too low on silicon, on average, and 0.5 eV too high on germanium. Barriers for holes were 0.7 eV too high on average, and Al₂O₃'s and HfO₂'s on silicon 0.9 to 2.3 eV too high. Nine of the alloy channels weren't compared, SiGe among them. The channel's gap, which the barrier for electrons subtracts, is unchecked, as are the density, the permittivity and the bonds.", "properties": {}}, "caveats": ["The potential feels no long-range field, and it sets where the ions near the interface end up, and so the interface's dipole. Melting eight pairs again in r²SCAN moved their mean barriers by up to 0.7 eV, and the standard errors leave that out.", "A stack has a gap if r²SCAN gives it over 0.3 eV at its one k-point. The others are averaged in, and the mean is unsound if they are the majority.", "By our own rule, a cell is partly crystallised if its cations' strongest Bragg peak is over half a perfect crystal's. Glassy ones have 0.15 to 0.4 of it, and some lie between.", "The hybrid's gaps of these glasses can miss those of real films by about 2 eV either way. Silica's is 9.9 eV against a measured 8.9 (Afanas'ev and Stesmans, 2000)."], "this_stack": {"electron_barrier_ev": 1.953, "hole_barrier_ev": 2.472, "r2scan_gap_at_one_k_point_ev": 1.254}, "mean_of_all_stacks": {"electron_barrier_ev": 1.914, "hole_barrier_ev": 2.511, "percent_with_a_gap": 100.0}, "partly_crystallised": false, "strongest_bragg_peak_of_the_cations": 0.19, "mean_atom_of_the_channel_faces": {"bonds_to_insulator_anions": 2.75, "bonds_to_insulator_cations": 0.625, "bonds_along_the_face": 0.0, "share_with_under_four_bonds": 0.0}, "largest_force_left_ev_angstrom": 0.134, "quench_ps": 13.8, "structure_from_learned_potential": {"lattice_angstrom": [[12.219, 0.0, 0.0], [0.0, 12.219, 0.0], [0.0, 0.0, 33.239]], "sites_fractional": [["In", 0.9766, 0.9867, 0.4525], ["In", 0.25, 0.2436, 0.4556], ["In", 0.0118, 0.5077, 0.453], ["In", 0.246, 0.7372, 0.4636], ["In", 0.5056, 0.955, 0.4739], ["In", 0.7665, 0.2888, 0.4595], ["In", 0.4846, 0.4773, 0.4682], ["In", 0.7524, 0.752, 0.4535], ["As", 0.1254, 0.3691, 0.4085], ["As", 0.3917, 0.1113, 0.4215], ["As", 0.1261, 0.8695, 0.4158], ["As", 0.3678, 0.6132, 0.4159], ["As", 0.6155, 0.3772, 0.4142], ["As", 0.8639, 0.133, 0.413], ["As", 0.6175, 0.8729, 0.4123], ["As", 0.8768, 0.6249, 0.4091], ["In", 0.9965, 0.2441, 0.3658], ["In", 0.2536, 0.0026, 0.371], ["In", 0.0039, 0.7521, 0.3665], ["In", 0.2489, 0.5002, 0.366], ["In", 0.4963, 0.2425, 0.3691], ["In", 0.7457, 0.0002, 0.3671], ["In", 0.4902, 0.7414, 0.3686], ["In", 0.7462, 0.4983, 0.3667], ["As", 0.125, 0.125, 0.3216], ["As", 0.375, 0.375, 0.3216], ["As", 0.125, 0.625, 0.3216], ["As", 0.375, 0.875, 0.3216], ["As", 0.625, 0.125, 0.3216], ["As", 0.875, 0.375, 0.3216], ["As", 0.625, 0.625, 0.3216], ["As", 0.875, 0.875, 0.3216], ["In", 0.0, 0.0, 0.2757], ["In", 0.25, 0.25, 0.2757], ["In", 0.0, 0.5, 0.2757], ["In", 0.25, 0.75, 0.2757], ["In", 0.5, 0.0, 0.2757], ["In", 0.75, 0.25, 0.2757], ["In", 0.5, 0.5, 0.2757], ["In", 0.75, 0.75, 0.2757], ["As", 0.125, 0.375, 0.2298], ["As", 0.375, 0.125, 0.2298], ["As", 0.125, 0.875, 0.2298], ["As", 0.375, 0.625, 0.2298], ["As", 0.625, 0.375, 0.2298], ["As", 0.875, 0.125, 0.2298], ["As", 0.625, 0.875, 0.2298], ["As", 0.875, 0.625, 0.2298], ["In", 0.0, 0.25, 0.1838], ["In", 0.25, 0.0, 0.1838], ["In", 0.0, 0.75, 0.1838], ["In", 0.25, 0.5, 0.1838], ["In", 0.5, 0.25, 0.1838], ["In", 0.75, 0.0, 0.1838], ["In", 0.5, 0.75, 0.1838], ["In", 0.75, 0.5, 0.1838], ["As", 0.125, 0.125, 0.1378], ["As", 0.375, 0.375, 0.1378], ["As", 0.125, 0.625, 0.1378], ["As", 0.375, 0.875, 0.1378], ["As", 0.625, 0.125, 0.1378], ["As", 0.875, 0.375, 0.1378], ["As", 0.625, 0.625, 0.1378], ["As", 0.875, 0.875, 0.1378], ["In", 0.9994, 0.0029, 0.0942], ["In", 0.2405, 0.2536, 0.0919], ["In", 0.991, 0.5106, 0.0907], ["In", 0.2385, 0.7635, 0.0905], ["In", 0.4938, 0.0059, 0.0927], ["In", 0.7418, 0.2607, 0.0944], ["In", 0.4859, 0.5188, 0.0932], ["In", 0.7436, 0.7506, 0.0876], ["As", 0.099, 0.3641, 0.0439], ["As", 0.3752, 0.1376, 0.0473], ["As", 0.1285, 0.9084, 0.0431], ["As", 0.369, 0.6476, 0.0466], ["As", 0.6356, 0.4058, 0.052], ["As", 0.8681, 0.129, 0.053], ["As", 0.5978, 0.8761, 0.0426], ["As", 0.8896, 0.6487, 0.0406], ["In", 0.9684, 0.2355, 0.995], ["In", 0.2651, 0.0216, 0.9925], ["In", 0.9941, 0.8161, 0.9907], ["In", 0.2484, 0.4906, 0.0158], ["In", 0.4884, 0.2958, 0.0149], ["In", 0.7393, 0.0049, 0.0108], ["In", 0.4857, 0.7699, 0.9827], ["In", 0.7817, 0.4961, 0.0017], ["Ti", 0.0871, 0.6577, 0.5365], ["O", 0.4229, 0.1538, 0.7153], ["Ti", 0.5469, 0.7977, 0.8757], ["O", 0.6257, 0.7512, 0.7849], ["O", 0.8657, 0.7853, 0.7591], ["O", 0.4075, 0.6436, 0.949], ["O", 0.9146, 0.8937, 0.6892], ["O", 0.1601, 0.2956, 0.897], ["Ti", 0.103, 0.1119, 0.5189], ["O", 0.9672, 0.0201, 0.5197], ["O", 0.2005, 0.5317, 0.7633], ["Ti", 0.049, 0.91, 0.6533], ["Ti", 0.2931, 0.8937, 0.5413], ["Ti", 0.8125, 0.0619, 0.8354], ["Ti", 0.9789, 0.6752, 0.6368], ["O", 0.2313, 0.6555, 0.8254], ["O", 0.8554, 0.9183, 0.9794], ["Ti", 0.8882, 0.8712, 0.5356], ["Ti", 0.2992, 0.84, 0.6834], ["Ti", 0.1705, 0.0387, 0.7329], ["O", 0.984, 0.2236, 0.5258], ["O", 0.4525, 0.6217, 0.551], ["O", 0.5642, 0.2323, 0.9623], ["O", 0.8175, 0.322, 0.9808], ["Ti", 0.5872, 0.6821, 0.5255], ["O", 0.6845, 0.1469, 0.8255], ["O", 0.5897, 0.0244, 0.5239], ["Ti", 0.7156, 0.2426, 0.9503], ["Ti", 0.4939, 0.6761, 0.7746], ["O", 0.3303, 0.2912, 0.666], ["O", 0.3434, 0.7985, 0.587], ["O", 0.5076, 0.6512, 0.7209], ["Ti", 0.4524, 0.8936, 0.6111], ["Ti", 0.9789, 0.3775, 0.5348], ["O", 0.726, 0.2874, 0.8983], ["O", 0.3337, 0.9506, 0.8618], ["O", 0.6003, 0.6418, 0.6442], ["O", 0.7072, 0.5751, 0.5721], ["O", 0.6304, 0.4345, 0.5076], ["O", 0.7642, 0.1924, 0.5096], ["O", 0.8102, 0.0864, 0.6658], ["Ti", 0.1002, 0.4909, 0.6045], ["Ti", 0.7522, 0.4971, 0.5214], ["O", 0.2369, 0.5401, 0.956], ["O", 0.2071, 0.9974, 0.9267], ["Ti", 0.4522, 0.3915, 0.7937], ["Ti", 0.9086, 0.0009, 0.9335], ["O", 0.4675, 0.5351, 0.7931], ["O", 0.8399, 0.4115, 0.5618], ["O", 0.7017, 0.9024, 0.7172], ["Ti", 0.1589, 0.2907, 0.6744], ["O", 0.1894, 0.4287, 0.6428], ["O", 0.1055, 0.6468, 0.6043], ["O", 0.5473, 0.1489, 0.8877], ["Ti", 0.3182, 0.6489, 0.8652], ["Ti", 0.3227, 0.9069, 0.9165], ["Ti", 0.3207, 0.2069, 0.5708], ["O", 0.4325, 0.1816, 0.5348], ["O", 0.3864, 0.9827, 0.6494], ["Ti", 0.995, 0.7961, 0.7309], ["O", 0.0094, 0.6975, 0.6895], ["Ti", 0.7298, 0.8423, 0.7655], ["Ti", 0.8113, 0.4972, 0.6075], ["Ti", 0.2279, 0.398, 0.5299], ["O", 0.005, 0.9008, 0.9309], ["O", 0.7275, 0.846, 0.6361], ["O", 0.9648, 0.5031, 0.6279], ["O", 0.567, 0.274, 0.673], ["O", 0.3564, 0.8817, 0.4911], ["O", 0.1203, 0.1098, 0.4669], ["O", 0.5477, 0.4925, 0.9271], ["Ti", 0.4611, 0.3148, 0.7094], ["Ti", 0.2466, 0.692, 0.9545], ["Ti", 0.4063, 0.0506, 0.7526], ["O", 0.2158, 0.2275, 0.5251], ["O", 0.1062, 0.305, 0.8007], ["O", 0.8685, 0.4223, 0.486], ["Ti", 0.1496, 0.1525, 0.9197], ["O", 0.3249, 0.5026, 0.8861], ["Ti", 0.534, 0.1154, 0.5669], ["Ti", 0.6246, 0.2502, 0.8606], ["Ti", 0.6524, 0.6032, 0.932], ["O", 0.0064, 0.7831, 0.5391], ["O", 0.446, 0.1026, 0.8099], ["O", 0.0578, 0.0952, 0.7618], ["O", 0.2343, 0.1486, 0.6136], ["O", 0.3465, 0.3541, 0.7504], ["O", 0.0008, 0.1356, 0.9413], ["O", 0.5371, 0.347, 0.8384], ["O", 0.9953, 0.545, 0.5458], ["Ti", 0.29, 0.344, 0.8783], ["O", 0.5244, 0.6417, 0.481], ["O", 0.8271, 0.6471, 0.6294], ["Ti", 0.329, 0.6499, 0.5733], ["O", 0.1172, 0.7112, 0.9752], ["O", 0.7522, 0.9624, 0.7999], ["Ti", 0.7817, 0.9405, 0.6741], ["O", 0.1918, 0.8693, 0.6469], ["O", 0.6338, 0.2134, 0.584], ["O", 0.0855, 0.3645, 0.5734], ["O", 0.5388, 0.9779, 0.762], ["O", 0.871, 0.1919, 0.5924], ["O", 0.3973, 0.9789, 0.5671], ["O", 0.7283, 0.4061, 0.6344], ["Ti", 0.2091, 0.387, 0.7704], ["O", 0.3972, 0.4246, 0.9918], ["O", 0.8358, 0.0067, 0.8838], ["O", 0.0196, 0.0402, 0.6314], ["O", 0.1846, 0.996, 0.5396], ["O", 0.2064, 0.1787, 0.9664], ["Ti", 0.9258, 0.153, 0.64], ["O", 0.7311, 0.6352, 0.4995], ["O", 0.2018, 0.1326, 0.6916], ["O", 0.7765, 0.5339, 0.9422], ["O", 0.1432, 0.3419, 0.7224], ["O", 0.4514, 0.7054, 0.8499], ["O", 0.1026, 0.6352, 0.4811], ["O", 0.977, 0.8163, 0.6197], ["O", 0.3554, 0.5834, 0.6247], ["O", 0.4362, 0.4679, 0.6818], ["O", 0.3285, 0.1761, 0.8802], ["O", 0.0959, 0.7542, 0.7676], ["O", 0.5441, 0.3377, 0.7535], ["O", 0.3109, 0.3528, 0.578], ["O", 0.5737, 0.7852, 0.5819], ["O", 0.2601, 0.7562, 0.9025], ["Ti", 0.8565, 0.131, 0.5423], ["O", 0.5753, 0.9246, 0.8474], ["O", 0.31, 0.3606, 0.823], ["Ti", 0.6066, 0.3167, 0.6237], ["O", 0.3897, 0.3279, 0.9213], ["O", 0.4945, 0.4023, 0.6095], ["O", 0.3662, 0.7435, 0.7748], ["O", 0.401, 0.0506, 0.9465], ["O", 0.6064, 0.8258, 0.5086], ["O", 0.4357, 0.1694, 0.6108], ["O", 0.0961, 0.9178, 0.7135], ["Ti", 0.6568, 0.9103, 0.5567], ["O", 0.4267, 0.781, 0.6582], ["O", 0.6565, 0.713, 0.8922], ["O", 0.6266, 0.6716, 0.9782], ["O", 0.9223, 0.1523, 0.8251], ["O", 0.2355, 0.7387, 0.5299], ["Ti", 0.5793, 0.027, 0.8107], ["O", 0.1488, 0.1022, 0.8499], ["O", 0.0192, 0.2577, 0.6602], ["Ti", 0.4723, 0.6308, 0.6692], ["O", 0.2641, 0.0764, 0.7803], ["Ti", 0.696, 0.7184, 0.6114], ["O", 0.2168, 0.5367, 0.5558], ["Ti", 0.4041, 0.4914, 0.9398], ["Ti", 0.442, 0.177, 0.9238], ["Ti", 0.3004, 0.076, 0.8384], ["O", 0.7735, 0.7936, 0.5585], ["Ti", 0.065, 0.1679, 0.8093], ["O", 0.3184, 0.8423, 0.9724], ["Ti", 0.226, 0.6799, 0.766], ["O", 0.7919, 0.9927, 0.5573], ["O", 0.2554, 0.7231, 0.7103], ["Ti", 0.3368, 0.1294, 0.6521], ["O", 0.5805, 0.9837, 0.5996], ["O", 0.3333, 0.4018, 0.491], ["Ti", 0.3633, 0.4287, 0.6349], ["O", 0.7652, 0.1065, 0.9575], ["O", 0.8586, 0.866, 0.4815], ["O", 0.3143, 0.9514, 0.7248], ["O", 0.0976, 0.4055, 0.4987], ["O", 0.4794, 0.8487, 0.9205]]}, "structure_after_r2scan": {"lattice_angstrom": [[12.219, 0.0, 0.0], [0.0, 12.219, 0.0], [0.0, 0.0, 33.239]], "sites_fractional": [["In", 0.9846, 0.9826, 0.4516], ["In", 0.2553, 0.2352, 0.4536], ["In", 0.0267, 0.4936, 0.4532], ["In", 0.2527, 0.7301, 0.4619], ["In", 0.5199, 0.9457, 0.4726], ["In", 0.764, 0.2872, 0.4657], ["In", 0.4911, 0.4691, 0.4639], ["In", 0.7607, 0.7402, 0.4538], ["As", 0.1325, 0.3596, 0.4064], ["As", 0.3974, 0.1034, 0.4206], ["As", 0.1306, 0.8631, 0.4151], ["As", 0.3744, 0.6089, 0.4151], ["As", 0.6224, 0.3664, 0.4133], ["As", 0.8642, 0.1299, 0.4158], ["As", 0.6281, 0.8647, 0.4114], ["As", 0.8855, 0.6134, 0.4105], ["In", 0.9922, 0.24, 0.3664], ["In", 0.2537, 0.0009, 0.371], ["In", 0.0018, 0.7489, 0.367], ["In", 0.2494, 0.5002, 0.3659], ["In", 0.4942, 0.2393, 0.3687], ["In", 0.7485, 0.0016, 0.3677], ["In", 0.4922, 0.7415, 0.3684], ["In", 0.7469, 0.4976, 0.3675], ["As", 0.125, 0.125, 0.3216], ["As", 0.375, 0.375, 0.3216], ["As", 0.125, 0.625, 0.3216], ["As", 0.375, 0.875, 0.3216], ["As", 0.625, 0.125, 0.3216], ["As", 0.875, 0.375, 0.3216], ["As", 0.625, 0.625, 0.3216], ["As", 0.875, 0.875, 0.3216], ["In", 0.0, 0.0, 0.2757], ["In", 0.25, 0.25, 0.2757], ["In", 0.0, 0.5, 0.2757], ["In", 0.25, 0.75, 0.2757], ["In", 0.5, 0.0, 0.2757], ["In", 0.75, 0.25, 0.2757], ["In", 0.5, 0.5, 0.2757], ["In", 0.75, 0.75, 0.2757], ["As", 0.125, 0.375, 0.2298], ["As", 0.375, 0.125, 0.2298], ["As", 0.125, 0.875, 0.2298], ["As", 0.375, 0.625, 0.2298], ["As", 0.625, 0.375, 0.2298], ["As", 0.875, 0.125, 0.2298], ["As", 0.625, 0.875, 0.2298], ["As", 0.875, 0.625, 0.2298], ["In", 0.0, 0.25, 0.1838], ["In", 0.25, 0.0, 0.1838], ["In", 0.0, 0.75, 0.1838], ["In", 0.25, 0.5, 0.1838], ["In", 0.5, 0.25, 0.1838], ["In", 0.75, 0.0, 0.1838], ["In", 0.5, 0.75, 0.1838], ["In", 0.75, 0.5, 0.1838], ["As", 0.125, 0.125, 0.1378], ["As", 0.375, 0.375, 0.1378], ["As", 0.125, 0.625, 0.1378], ["As", 0.375, 0.875, 0.1378], ["As", 0.625, 0.125, 0.1378], ["As", 0.875, 0.375, 0.1378], ["As", 0.625, 0.625, 0.1378], ["As", 0.875, 0.875, 0.1378], ["In", 0.0022, 0.0001, 0.0937], ["In", 0.2436, 0.2506, 0.0915], ["In", 0.9943, 0.5076, 0.0907], ["In", 0.241, 0.7605, 0.0905], ["In", 0.4973, 0.0023, 0.0923], ["In", 0.7458, 0.2561, 0.0941], ["In", 0.4899, 0.5147, 0.0924], ["In", 0.7472, 0.7477, 0.088], ["As", 0.1011, 0.3604, 0.0438], ["As", 0.3796, 0.1347, 0.0467], ["As", 0.1322, 0.9025, 0.0434], ["As", 0.3706, 0.6433, 0.0457], ["As", 0.6381, 0.3996, 0.0515], ["As", 0.8717, 0.125, 0.052], ["As", 0.6007, 0.8685, 0.0426], ["As", 0.8918, 0.6443, 0.0406], ["In", 0.9747, 0.2311, 0.9945], ["In", 0.2713, 0.0147, 0.9935], ["In", 0.9969, 0.8081, 0.992], ["In", 0.2502, 0.485, 0.0146], ["In", 0.4944, 0.2894, 0.0127], ["In", 0.7437, 0.9965, 0.0111], ["In", 0.4912, 0.7549, 0.984], ["In", 0.7819, 0.4907, 0.0023], ["Ti", 0.1063, 0.6405, 0.5357], ["O", 0.4554, 0.1308, 0.7137], ["Ti", 0.5554, 0.7873, 0.8792], ["O", 0.6618, 0.7211, 0.7834], ["O", 0.9029, 0.7589, 0.76], ["O", 0.4161, 0.6367, 0.9442], ["O", 0.9429, 0.8661, 0.6887], ["O", 0.1822, 0.2685, 0.8954], ["Ti", 0.1245, 0.0933, 0.5182], ["O", 0.9867, 0.0031, 0.5191], ["O", 0.2359, 0.5155, 0.7627], ["Ti", 0.0765, 0.8892, 0.6535], ["Ti", 0.3146, 0.873, 0.5398], ["Ti", 0.8393, 0.0396, 0.8341], ["Ti", 0.0078, 0.6556, 0.6369], ["O", 0.2574, 0.6436, 0.8258], ["O", 0.8567, 0.9058, 0.9795], ["Ti", 0.9091, 0.8548, 0.5337], ["Ti", 0.3303, 0.8175, 0.6822], ["Ti", 0.2015, 0.0208, 0.7318], ["O", 0.0083, 0.2041, 0.5282], ["O", 0.4729, 0.5997, 0.5442], ["O", 0.5757, 0.227, 0.9613], ["O", 0.8215, 0.3138, 0.9801], ["Ti", 0.6085, 0.6631, 0.5219], ["O", 0.711, 0.1215, 0.8238], ["O", 0.612, 0.0055, 0.5221], ["Ti", 0.7268, 0.2326, 0.9488], ["Ti", 0.5309, 0.65, 0.7709], ["O", 0.3578, 0.2675, 0.6639], ["O", 0.3696, 0.7754, 0.5844], ["O", 0.5391, 0.6291, 0.7175], ["Ti", 0.4785, 0.8712, 0.6085], ["Ti", 0.0031, 0.3571, 0.5345], ["O", 0.7487, 0.2731, 0.8965], ["O", 0.3572, 0.9386, 0.8626], ["O", 0.6268, 0.6198, 0.6408], ["O", 0.7399, 0.5528, 0.5736], ["O", 0.6714, 0.4104, 0.5061], ["O", 0.7889, 0.1764, 0.511], ["O", 0.8403, 0.0635, 0.6683], ["Ti", 0.1302, 0.4715, 0.6051], ["Ti", 0.7851, 0.483, 0.5228], ["O", 0.2443, 0.5375, 0.9552], ["O", 0.2172, 0.9951, 0.9251], ["Ti", 0.4826, 0.3691, 0.7925], ["Ti", 0.9109, 0.9944, 0.935], ["O", 0.5072, 0.512, 0.7915], ["O", 0.8691, 0.3897, 0.5632], ["O", 0.7342, 0.8756, 0.7185], ["Ti", 0.1892, 0.2711, 0.6746], ["O", 0.2197, 0.4083, 0.6425], ["O", 0.1308, 0.6272, 0.6028], ["O", 0.5783, 0.1287, 0.8899], ["Ti", 0.3317, 0.6367, 0.8691], ["Ti", 0.3335, 0.8993, 0.9164], ["Ti", 0.3456, 0.1866, 0.5678], ["O", 0.4581, 0.1612, 0.5325], ["O", 0.4134, 0.9603, 0.647], ["Ti", 0.0298, 0.7741, 0.7309], ["O", 0.0461, 0.6766, 0.689], ["Ti", 0.7666, 0.8136, 0.766], ["Ti", 0.8411, 0.4769, 0.6086], ["Ti", 0.2492, 0.3803, 0.5293], ["O", 0.0156, 0.9027, 0.9346], ["O", 0.7531, 0.8269, 0.6362], ["O", 0.995, 0.4833, 0.6285], ["O", 0.5947, 0.2535, 0.6709], ["O", 0.3745, 0.8648, 0.4892], ["O", 0.1325, 0.0987, 0.4658], ["O", 0.5548, 0.4774, 0.9281], ["Ti", 0.4897, 0.2875, 0.7089], ["Ti", 0.252, 0.6898, 0.9554], ["Ti", 0.4381, 0.0256, 0.7505], ["O", 0.2384, 0.2081, 0.5237], ["O", 0.1332, 0.2948, 0.8006], ["O", 0.8946, 0.406, 0.4867], ["Ti", 0.1489, 0.1372, 0.9235], ["O", 0.3375, 0.4851, 0.8859], ["Ti", 0.5601, 0.0976, 0.5658], ["Ti", 0.6514, 0.2248, 0.8595], ["Ti", 0.6569, 0.5901, 0.9335], ["O", 0.0261, 0.7658, 0.538], ["O", 0.479, 0.0795, 0.8069], ["O", 0.0928, 0.0864, 0.7602], ["O", 0.2607, 0.1233, 0.6101], ["O", 0.3768, 0.3331, 0.7489], ["O", 0.9979, 0.1309, 0.94], ["O", 0.5595, 0.3198, 0.8378], ["O", 0.0136, 0.5285, 0.5433], ["Ti", 0.31, 0.3232, 0.8766], ["O", 0.5579, 0.6241, 0.475], ["O", 0.8557, 0.6286, 0.6298], ["Ti", 0.3534, 0.629, 0.5703], ["O", 0.1195, 0.7064, 0.9726], ["O", 0.7796, 0.9353, 0.7999], ["Ti", 0.8109, 0.9172, 0.6752], ["O", 0.219, 0.8475, 0.6471], ["O", 0.6614, 0.1937, 0.5831], ["O", 0.1131, 0.3494, 0.5726], ["O", 0.5674, 0.9496, 0.7595], ["O", 0.8949, 0.1689, 0.5947], ["O", 0.4215, 0.9563, 0.5649], ["O", 0.7579, 0.3862, 0.6357], ["Ti", 0.2407, 0.371, 0.7708], ["O", 0.3991, 0.418, 0.9915], ["O", 0.8472, 0.9905, 0.8835], ["O", 0.047, 0.019, 0.6308], ["O", 0.2066, 0.9759, 0.5369], ["O", 0.1915, 0.1678, 0.9718], ["Ti", 0.9539, 0.1309, 0.6415], ["O", 0.7556, 0.6193, 0.501], ["O", 0.2314, 0.1121, 0.6897], ["O", 0.7832, 0.5251, 0.9423], ["O", 0.1747, 0.3238, 0.7222], ["O", 0.4646, 0.6891, 0.855], ["O", 0.1195, 0.6203, 0.48], ["O", 0.0061, 0.7958, 0.6194], ["O", 0.385, 0.5603, 0.6206], ["O", 0.4634, 0.4475, 0.6792], ["O", 0.3698, 0.1715, 0.872], ["O", 0.1332, 0.739, 0.7669], ["O", 0.5738, 0.3115, 0.7522], ["O", 0.3369, 0.332, 0.5761], ["O", 0.5986, 0.7652, 0.5802], ["O", 0.2676, 0.7528, 0.9029], ["Ti", 0.8787, 0.1126, 0.5437], ["O", 0.5947, 0.9006, 0.8457], ["O", 0.3372, 0.3503, 0.8208], ["Ti", 0.6372, 0.2984, 0.6225], ["O", 0.3983, 0.3118, 0.9225], ["O", 0.5244, 0.3808, 0.6068], ["O", 0.4044, 0.7198, 0.7753], ["O", 0.4066, 0.0512, 0.9463], ["O", 0.6298, 0.8063, 0.5062], ["O", 0.4613, 0.1477, 0.6085], ["O", 0.1208, 0.9018, 0.7136], ["Ti", 0.6785, 0.8906, 0.5545], ["O", 0.4547, 0.7585, 0.6552], ["O", 0.6649, 0.706, 0.8965], ["O", 0.6302, 0.6518, 0.9813], ["O", 0.9497, 0.131, 0.8253], ["O", 0.2544, 0.7209, 0.5286], ["Ti", 0.6085, 0.9995, 0.8081], ["O", 0.1814, 0.0887, 0.8441], ["O", 0.0494, 0.2359, 0.6601], ["Ti", 0.4999, 0.6086, 0.6658], ["O", 0.2983, 0.0541, 0.7775], ["Ti", 0.7264, 0.7007, 0.6097], ["O", 0.2397, 0.519, 0.5542], ["Ti", 0.4103, 0.4819, 0.9393], ["Ti", 0.4627, 0.1674, 0.9218], ["Ti", 0.3308, 0.0624, 0.8356], ["O", 0.7964, 0.775, 0.5586], ["Ti", 0.0904, 0.1569, 0.808], ["O", 0.3231, 0.8373, 0.9725], ["Ti", 0.2624, 0.6625, 0.7667], ["O", 0.8121, 0.9738, 0.5562], ["O", 0.2906, 0.7013, 0.71], ["Ti", 0.3618, 0.106, 0.6486], ["O", 0.6046, 0.9642, 0.5975], ["O", 0.3499, 0.3866, 0.4886], ["Ti", 0.3933, 0.4057, 0.6331], ["O", 0.7726, 0.095, 0.9573], ["O", 0.873, 0.8519, 0.4808], ["O", 0.3429, 0.9287, 0.7226], ["O", 0.1203, 0.3849, 0.4977], ["O", 0.488, 0.8458, 0.9233]]}, "definitions": "The barrier for holes is the channel's valence edge less the insulator's, and that for electrons is the insulator's conduction edge less the channel's. By our own rule, the glass's valence edge passes over one filled level for every 20 anions, which in oxides usually puts it 0.2 to 0.7 eV under the highest, and with nitrogen can put it further. Its conduction edge passes over up to as many empty levels that are spread over fewer than ten atoms.", "run_times": ["r²SCAN and HSE06 on the channel's crystal in our DFT code (8 atoms): 52 s on 16 vCPUs (AMD EPYC).", "melt, quench and vibrations of the glass with PET-MAD, 6 runs (105 atoms): 1,273 to 3,228 s each on 4 vCPUs (AMD EPYC, Intel Xeon).", "r²SCAN relaxation of the glass in our DFT code, 6 runs (105 atoms): 143 to 1,404 s each on 16 vCPUs (AMD EPYC, Intel Xeon).", "levels of the glass in our DFT code, once with HSE06 and twice with dielectric-dependent PBE0, 6 runs (105 atoms): 282 to 732 s each on 16 vCPUs (AMD EPYC).", "melt and quench of the insulator on the channel with PET-MAD, 10 runs (256 atoms): 581 to 4,197 s each on 16 vCPUs (AMD EPYC, Intel Xeon).", "r²SCAN relaxation of the stack in our DFT code, 10 runs (256 atoms): 304 to 1,620 s each on 16 vCPUs (AMD EPYC, Intel Xeon)."]}